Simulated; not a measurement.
{"property": "hyperfine couplings of a paramagnetic defect, as ESR and ENDOR would see them", "host": "monoclinic HfO₂", "formula": "HfO2", "defect": "a vacancy of Hf next to a vacancy of O", "symbol": "v_Hf–v_O", "charge": -3, "spin_S": "1/2", "lies_on": "site 2 of O's 2 kinds (3 Hf at a mean 2.08 Å in the crystal)", "method": "Every coupling is calculated by DFT, and not measured, in the plane-wave PAW program VASP 6.6.1 (a patched build), with the tensors as in Szász, Hornos, Marsman and Gali (Phys. Rev. B 88, 075202). Each is under its method's name: the screened hybrid HSE06; DD-PBE0, an unscreened hybrid with a share of 1/ε∞ = 0.22 of exact exchange (with ε∞ from r²SCAN in our DFT code); the meta-GGA r²SCAN; or the GGA PBEsol. With less exact exchange a trapped carrier tends to spread further. The cell has 144 sites, on r²SCAN's lattice from our DFT code, with the Γ point alone, a cutoff of 400 eV and the PAW files Hf_sv and O. The starting structure and the spin came from an earlier search over sites, shapes and spins, in r²SCAN and HSE06 in our DFT code. HSE06 relaxed it at that spin, aiming at forces under 0.05 eV/Å. Each method was then made self-consistent at that one structure and spin, from HSE06's orbitals. The contact term includes VASP's perturbative term for the core's polarisation at O, which VASP finds with a GGA's potential in every method. It leaves out the frozen core's polarisation at Hf. No quadrupole coupling is given for Hf, as the field gradient there depends too much on the PAW file or on spin–orbit coupling. The calculation is scalar-relativistic, with no spin–orbit coupling, and so has no g shift and no orbital term. It has no vibrations either. Nuclear spins, moments and abundances are from EasySpin's table, after Stone (IAEA INDC(NDS)-0658 and 0650).", "lab_check": "Couplings of a host's own d metal, or of a guest like it, with spin in its d shell are hardly checked, and may be as poor as those of other transition metals. For transition-metal guests' own nuclei, the method missed its check against 28 measured couplings: HSE06's median error in a coupling's size was 39%, with 8 within 30%. DD-PBE0's was 39%, r²SCAN's 51% and PBEsol's 48%. Even the 16 d³ and d⁵ ions of V to Fe, which have little orbital moment, were all too small in size in HSE06, by 30 to 57%. The 5 d⁷ and d⁸ ions of Co, Ni and Cu, whose orbital term is left out, were all too large, by 15 to 216%. For nuclei other than transition-metal guests' own, the method passed its check against 73 measured couplings of 45 centres: HSE06's median error in a coupling's size was 7%, with 65 within 30%. DD-PBE0's was 7%, r²SCAN's 10% and PBEsol's 19%. HSE06's median error in 16 measured quadrupole couplings' sizes was 8%, and 58 of 71 centres had the point group of their source's model. Signs weren't checked, and many of the measured values were read from abstracts or from others' tables. Another 8 measured centres have no finished calculation.", "known_error": "In tests in HSE06 on a few centres, the largest coupling of the atom with the most spin changed by up to 7% in a cell twice as large (5 centres, in SiC, AlN, Si₃N₄ and HfO₂), by up to 3% with a higher cutoff and finer grids (9 centres), and by under 1% when relaxed further (10). In the first two of those tests, weaker couplings changed by up to 11% and 6%. All of those were at the Γ point. For five more centres in smaller cells of InGaZnO₄, In₂O₃ and ZnO, three of them at a mean-value point, the higher cutoff and finer grids changed none by over 4%. In narrower gaps the spin reaches further, and the errors are larger: for Se⁺ in Si, in PBEsol, 512 sites on a mesh changed the nearest Si's coupling by about 20%, and a weaker one by over a factor of two. Each PAW file was tested on a few small radicals or free ions, against all-electron X2C in PySCF in the same functional, with the coupling's operator by our own code. Each isotope below has VASP's error in a for the worst test with s-like spin, and for the worst with pure p or d spin, whose a comes from polarisation alone, where there was such a test. Those errors are percentages of the all-electron HSE06 value, and a positive one lies on the side away from zero. With p or d spin, much of r²SCAN's and PBEsol's difference from HSE06 in a is this error in the core's treatment, so b and the atoms' spins compare the functionals more fairly. The field gradients weren't tested in that way. Quadrupole couplings of B, Zn, Ga, Ge and In may be somewhat off. Searching 61 defects again, with three times the random moves, found a lower state at 7 of their 183 stable charges (4%).", "definitions": "Couplings are for H = S·A·I, with the state's whole spin S, and include the sign of the isotope's magnetic moment. The isotropic part a is the contact term. The axial part b is half of the dipolar principal value of largest size, so an axial tensor has a + 2b along its axis and a − b across it. At g = 2, 28.0 MHz splits a line by 1 mT. Vzz is the electric field gradient's principal value of largest size, and η is |Vxx − Vyy|/|Vzz|. In the methods other than HSE06, b and Vzz are from the principal values whose axes lie nearest to HSE06's. An atom's spin is the net spin, in electrons, of all the space that is nearer to it than to any other atom, so a vacancy's is shared among its neighbours. The parts by angular momentum are those within its PAW sphere, which misses much of a diffuse orbital and can take in some of a neighbour's. Places are in Å from the defect's middle. They and the axes are in the Cartesian frame of the primitive cell below. A small v is a vacancy.", "notes": ["Spin lies in the d shell of Hf. Except in high-spin d⁵ and octahedral d³, the missing orbital term can change its couplings by up to a factor of three, or even their sign."], "structure_in_HSE06": {"in_words": "A 7-fold site of Hf is empty. A 3-fold site of O is empty. The two empty sites are 2.04 Å apart.", "atoms_as_element_x_y_z_spin": ["Hf 2.36 1.87 -0.10 0.38", "Hf -0.19 1.40 -2.28 0.28", "O 1.29 -1.83 0.59 0.02", "O 0.20 0.03 2.34 0.02", "O -1.33 -2.36 -1.21 0.00", "O -1.74 0.40 -1.38 0.04", "O -1.82 -2.45 1.63 0.00", "O -2.37 0.49 1.50 0.00", "O 1.56 2.48 -1.95 0.06", "O 1.02 -0.11 -2.94 0.03", "O 1.12 3.29 0.65 0.03", "O 2.97 0.39 1.31 0.01", "O -1.21 2.97 -1.06 0.02", "O 3.38 0.29 -1.29 0.02"]}, "spin_on_all_atoms_by_element": {"HSE06": {"Hf": 0.69, "O": 0.31}, "DD-PBE0": {"Hf": 0.69, "O": 0.31}, "r²SCAN": {"Hf": 0.69, "O": 0.31}, "PBEsol": {"Hf": 0.68, "O": 0.32}}, "isotopes": {"¹⁷⁷Hf": {"I": "7/2", "γ/2π_MHz/T": 1.728, "Q_barn": 3.37, "natural_abundance_percent": 18.6, "tests_on_radicals": {"with pure d spin": "none", "with s-like spin": {"all_electron_a_in_HSE06_MHz": 511, "VASP's_error_percent": {"HSE06": 10, "r²SCAN": 10, "PBEsol": 12}}, "VASP's_error_in_b_in_HSE06_percent": -7}}, "¹⁷O": {"I": "5/2", "γ/2π_MHz/T": -5.774, "Q_barn": -0.0256, "natural_abundance_percent": 0.038, "tests_on_radicals": {"with s-like spin": {"all_electron_a_in_HSE06_MHz": -275, "VASP's_error_percent": {"HSE06": 3, "r²SCAN": 15, "PBEsol": 6}}, "with pure p spin": {"all_electron_a_in_HSE06_MHz": -58.8, "VASP's_error_percent": {"HSE06": 5, "r²SCAN": 69, "PBEsol": 19}}, "VASP's_error_in_b_in_HSE06_percent": 2}}}, "about_the_shells": "No symmetry was imposed on the runs. The approximate point group has those of the crystal's operations that keep the nearby atoms within 0.07 Å (0.2 Å in a flexible network, if its bonds match), and the main spins and their couplings within 15%, in HSE06 or on a mesh if one was run. Spins and tensors are averaged over it, since the supercell and its k-point often have less symmetry than the defect. Where they split like nuclei by more than that, the group found is too low. A shell is the nuclei of one element that lie about as far from the defect's middle and whose principal values match within about 5% of the largest, by symmetry or by chance. Its values are their mean, and its place, neighbours and axis are those of one of them. Only the defect's own atoms, those with the most spin and the most strongly coupled are given, and none that lies nearly as close to the defect's image in the next cell. The values are for one frozen structure, whose spin can be gathered on fewer atoms than ESR finds. A real centre that hops or tunnels between like distortions shows their average, and one on another of the host's sites may differ.", "approximate_point_group": "C1", "shells": [{"nucleus": "¹⁷⁷Hf", "count": 1, "role": "the one with the most spin in HSE06", "place_Å": "2.36 1.87 -0.10", "neighbours": "6 O at 2.03 to 2.23 Å", "spin_on_each_atom": {"HSE06": 0.382, "DD-PBE0": 0.379, "r²SCAN": 0.378, "PBEsol": 0.355}, "spin_in_its_sphere_in_HSE06": {"s": 0.008, "p": 0.01, "d": 0.183}, "isotropic_a_MHz": {"HSE06": 257, "DD-PBE0": 259, "r²SCAN": 262, "PBEsol": 260}, "axial_b_MHz": {"HSE06": 15.0, "DD-PBE0": 15.2, "r²SCAN": 13.9, "PBEsol": 15.0}, "principal_values_in_HSE06_MHz": [287, 248, 237], "axis_of_b_in_HSE06": "0.79 0.61 0.05"}, {"nucleus": "¹⁷⁷Hf", "count": 1, "place_Å": "-0.19 1.40 -2.28", "from_the_nearest_atom_with_the_most_spin_Å": 3.38, "neighbours": "6 O at 2.04 to 2.24 Å", "spin_on_each_atom": {"HSE06": 0.28, "DD-PBE0": 0.279, "r²SCAN": 0.278, "PBEsol": 0.273}, "spin_in_its_sphere_in_HSE06": {"s": 0.005, "p": 0.007, "d": 0.135}, "isotropic_a_MHz": {"HSE06": 151, "DD-PBE0": 152, "r²SCAN": 152, "PBEsol": 158}, "axial_b_MHz": {"HSE06": 11.5, "DD-PBE0": 11.6, "r²SCAN": 10.6, "PBEsol": 11.6}, "principal_values_in_HSE06_MHz": [174, 143, 136], "axis_of_b_in_HSE06": "0.30 -0.36 0.89"}, {"nucleus": "¹⁷⁷Hf", "count": 1, "place_Å": "2.72 3.99 -2.69", "from_the_nearest_atom_with_the_most_spin_Å": 3.37, "neighbours": "7 O at 2.05 to 2.25 Å", "spin_on_each_atom": {"HSE06": 0.009, "DD-PBE0": 0.009, "r²SCAN": 0.01, "PBEsol": 0.011}, "spin_in_its_sphere_in_HSE06": {"s": 0.001, "d": 0.008}, "isotropic_a_MHz": {"HSE06": 23.2, "DD-PBE0": 23.5, "r²SCAN": 22.2, "PBEsol": 24.4}, "axial_b_MHz": {"HSE06": -0.51, "DD-PBE0": -0.52, "r²SCAN": -0.5, "PBEsol": -0.49}, "principal_values_in_HSE06_MHz": [24.3, 23.3, 22.2]}, {"nucleus": "¹⁷O", "count": 1, "place_Å": "1.56 2.48 -1.95", "from_the_nearest_atom_with_the_most_spin_Å": 2.11, "neighbours": "3 Hf at 2.05 to 2.11 Å", "spin_on_each_atom": {"HSE06": 0.062, "DD-PBE0": 0.062, "r²SCAN": 0.061, "PBEsol": 0.059}, "spin_in_its_sphere_in_HSE06": {"s": 0.001, "p": 0.008}, "isotropic_a_MHz": {"HSE06": -7.69, "DD-PBE0": -7.78, "r²SCAN": -11.6, "PBEsol": -6.56}, "core's_part_of_a_in_HSE06_MHz": 1.37, "axial_b_MHz": {"HSE06": -3.8, "DD-PBE0": -3.8, "r²SCAN": -3.95, "PBEsol": -3.28}, "principal_values_in_HSE06_MHz": [-15.3, -4.3, -3.49], "axis_of_b_in_HSE06": "0.47 0.70 -0.54", "quadrupole_coupling_eQVzz/h_MHz": {"HSE06": -1.12, "DD-PBE0": -1.1, "r²SCAN": -1.05, "PBEsol": -1.01}, "η_in_HSE06": 0.8}, {"nucleus": "¹⁷O", "count": 1, "place_Å": "3.45 2.89 1.56", "from_the_nearest_atom_with_the_most_spin_Å": 2.23, "neighbours": "4 Hf at 2.15 to 2.23 Å", "spin_on_each_atom": {"HSE06": 0.012, "DD-PBE0": 0.012, "r²SCAN": 0.012, "PBEsol": 0.013}, "spin_in_its_sphere_in_HSE06": {"s": 0.001, "p": 0.006}, "isotropic_a_MHz": {"HSE06": -9.21, "DD-PBE0": -9.22, "r²SCAN": -10.1, "PBEsol": -9.46}, "core's_part_of_a_in_HSE06_MHz": 0.91, "axial_b_MHz": {"HSE06": -1.55, "DD-PBE0": -1.57, "r²SCAN": -1.67, "PBEsol": -1.64}, "principal_values_in_HSE06_MHz": [-12.3, -7.74, -7.59], "axis_of_b_in_HSE06": "0.05 0.19 0.98", "quadrupole_coupling_eQVzz/h_MHz": {"HSE06": -0.64, "DD-PBE0": -0.63, "r²SCAN": -0.61, "PBEsol": -0.56}, "η_in_HSE06": 0.95}, {"nucleus": "¹⁷O", "count": 1, "place_Å": "-0.81 2.87 -3.67", "from_the_nearest_atom_with_the_most_spin_Å": 4.88, "neighbours": "4 Hf at 2.12 to 2.26 Å", "spin_on_each_atom": {"HSE06": 0.009, "DD-PBE0": 0.01, "r²SCAN": 0.01, "PBEsol": 0.011}, "spin_in_its_sphere_in_HSE06": {"s": 0.001, "p": 0.004}, "isotropic_a_MHz": {"HSE06": -7.84, "DD-PBE0": -7.91, "r²SCAN": -8.89, "PBEsol": -8.37}, "core's_part_of_a_in_HSE06_MHz": 0.55, "axial_b_MHz": {"HSE06": -1.13, "DD-PBE0": -1.15, "r²SCAN": -1.25, "PBEsol": -1.17}, "principal_values_in_HSE06_MHz": [-10.1, -6.8, -6.61], "axis_of_b_in_HSE06": "-0.17 0.94 -0.29", "quadrupole_coupling_eQVzz/h_MHz": {"HSE06": -0.81, "DD-PBE0": -0.8, "r²SCAN": -0.78, "PBEsol": -0.77}, "η_in_HSE06": 0.94}, {"nucleus": "¹⁷O", "count": 1, "place_Å": "3.87 2.96 -1.05", "from_the_nearest_atom_with_the_most_spin_Å": 2.1, "neighbours": "4 Hf at 2.10 to 2.27 Å", "spin_on_each_atom": {"HSE06": 0.013, "DD-PBE0": 0.013, "r²SCAN": 0.014, "PBEsol": 0.014}, "spin_in_its_sphere_in_HSE06": {"s": 0.001, "p": 0.005}, "isotropic_a_MHz": {"HSE06": -6.55, "DD-PBE0": -6.62, "r²SCAN": -8.09, "PBEsol": -6.56}, "core's_part_of_a_in_HSE06_MHz": 0.9, "axial_b_MHz": {"HSE06": -1.76, "DD-PBE0": -1.77, "r²SCAN": -1.87, "PBEsol": -1.76}, "principal_values_in_HSE06_MHz": [-10.1, -4.89, -4.69], "axis_of_b_in_HSE06": "-0.15 -0.35 0.92", "quadrupole_coupling_eQVzz/h_MHz": {"HSE06": -0.85, "DD-PBE0": -0.85, "r²SCAN": -0.86, "PBEsol": -0.85}, "η_in_HSE06": 0.94}, {"nucleus": "¹⁷O", "count": 1, "place_Å": "0.20 0.03 2.34", "from_the_nearest_atom_with_the_most_spin_Å": 3.74, "neighbours": "2 Hf at 1.93 Å", "spin_on_each_atom": {"HSE06": 0.025, "DD-PBE0": 0.025, "r²SCAN": 0.025, "PBEsol": 0.025}, "spin_in_its_sphere_in_HSE06": {"s": 0.001, "p": 0.005}, "isotropic_a_MHz": {"HSE06": -5.56, "DD-PBE0": -5.6, "r²SCAN": -6.62, "PBEsol": -5.73}, "core's_part_of_a_in_HSE06_MHz": 0.82, "axial_b_MHz": {"HSE06": -1.22, "DD-PBE0": -1.23, "r²SCAN": -1.41, "PBEsol": -1.11}, "principal_values_in_HSE06_MHz": [-8.01, -4.37, -4.3], "axis_of_b_in_HSE06": "-0.28 -0.45 0.85", "quadrupole_coupling_eQVzz/h_MHz": {"HSE06": 1.61, "DD-PBE0": 1.59, "r²SCAN": 1.54, "PBEsol": 1.38}, "η_in_HSE06": 0.7}], "agreement_between_methods": {"about": "Each is against HSE06. The overlap is 1 − Σ|s − s′|/Σ(|s| + |s′|) over all atoms, and is 1 where their spins are the same. The counts and the mean are over the shells above that have a principal value of 5 MHz or more in HSE06, and the mean is of the changes' sizes, in the principal value whose axis lies nearest to that of HSE06's largest. DD-PBE0 has nearly HSE06's share of exact exchange in this host, so their agreement is little test.", "DD-PBE0": {"overlap_of_the_atoms'_spins": 1.0, "shells_with_the_same_sign_of_a": "8 of 8", "same_strongest_shell": true, "mean_change_in_the_largest_principal_value_percent": 1}, "r²SCAN": {"overlap_of_the_atoms'_spins": 0.99, "shells_with_the_same_sign_of_a": "8 of 8", "same_strongest_shell": true, "mean_change_in_the_largest_principal_value_percent": 11}, "PBEsol": {"overlap_of_the_atoms'_spins": 0.96, "shells_with_the_same_sign_of_a": "8 of 8", "same_strongest_shell": true, "mean_change_in_the_largest_principal_value_percent": 4}}, "host_crystal": {"space_group": "P2_1/c", "primitive_cell_Å": ["5.1136 0.0000 -0.0068", "0.0000 5.1816 0.0000", "-0.8647 0.0000 5.2237"], "supercell_matrix": [[-1, 2, -1], [1, 2, 1], [2, -1, -1]], "nearest_image_Å": 12.4}, "run_times": ["a rough start in PBEsol or PBEsol+U, an HSE06 relaxation, and the couplings in HSE06 and then in the three other methods, in VASP (142 atoms): 5,172 s on 16 vCPUs (Intel Xeon)."]}